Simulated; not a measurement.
{"material": "amorphous Hf₅₃Sc₄₇ oxide", "nominal_atomic_percent": {"Hf": 19.17, "O": 63.83, "Sc": 17.0}, "how_its_cells_were_made": "The learned potential PET-MAD-S 1.6 cooled 6 melts of about 100 atoms (starting temperature 3900 to 4500 K) at 86 to 290 K/ps, with its pressure corrected to DFT's, to 45% of their starting temperature, and then to 300 K in a few ps. VASP, in r²SCAN+rVV10 without spin, then relaxed each glass's atoms and volume at 0 K. Springs kept the hot anions from pairing. So fast a quench leaves more disorder than a real glass has, and the composition may really crystallise or unmix.", "cell": "Number 1 of 6. One cell's values scatter about the glass's.", "atoms_in_the_cell": {"Hf": 19, "O": 62, "Sc": 16}, "structure": {"method": "A learned potential's quench, last relaxed in r²SCAN+rVV10 by our DFT code.", "cubic_cell_side_angstrom": 10.711, "positions_angstrom": {"Hf": [[5.18, 7.39, 0.49], [0.56, 2.34, 9.6], [1.55, 0.62, 4.24], [7.44, 5.07, 2.23], [10.36, 1.17, 6.66], [4.22, 9.97, 6.41], [2.8, 4.97, 0.4], [4.07, 1.75, 8.95], [5.92, 4.89, 9.08], [10.25, 4.3, 1.11], [2.18, 4.44, 3.87], [8.33, 8.07, 0.83], [6.88, 4.56, 5.33], [4.01, 6.5, 5.64], [7.96, 9.44, 6.48], [6.32, 8.35, 4.02], [5.6, 10.64, 1.44], [2.94, 8.08, 2.86], [8.32, 1.16, 10.25]], "O": [[5.96, 6.38, 5.05], [1.55, 9.46, 3.19], [3.98, 3.11, 10.61], [4.25, 9.05, 1.59], [8.58, 3.48, 5.97], [4.69, 0.18, 10.2], [7.44, 5.21, 7.69], [4.39, 5.82, 10.07], [3.12, 2.6, 7.37], [2.2, 6.33, 6.75], [0.36, 2.95, 7.63], [9.89, 2.15, 0.31], [6.9, 6.68, 10.0], [8.8, 3.58, 2.33], [10.51, 0.61, 8.74], [3.44, 0.43, 5.08], [4.26, 8.36, 4.34], [3.55, 4.42, 5.46], [5.95, 2.86, 5.9], [1.36, 3.41, 0.5], [0.29, 7.42, 4.83], [1.38, 8.0, 8.73], [6.8, 1.49, 0.79], [8.18, 8.23, 4.88], [4.28, 8.34, 9.63], [10.63, 1.82, 4.75], [1.13, 9.48, 0.18], [9.52, 8.58, 2.33], [4.36, 1.33, 2.13], [9.58, 8.71, 7.49], [8.41, 5.41, 4.18], [7.53, 0.1, 8.73], [0.79, 4.34, 5.4], [3.11, 10.5, 8.06], [2.09, 5.12, 9.06], [2.23, 1.26, 10.1], [1.01, 5.93, 0.68], [2.52, 2.44, 4.06], [6.16, 4.02, 3.41], [6.58, 9.09, 0.21], [3.97, 8.08, 6.93], [8.46, 2.53, 8.68], [6.67, 7.15, 2.15], [9.18, 10.06, 0.22], [6.41, 4.46, 0.62], [9.05, 6.1, 1.45], [10.08, 6.1, 7.65], [0.43, 4.52, 2.9], [6.71, 9.87, 2.86], [3.36, 3.99, 2.15], [5.34, 0.6, 7.51], [6.9, 8.36, 7.79], [4.73, 5.6, 7.57], [0.83, 10.49, 5.99], [2.77, 6.38, 3.97], [3.5, 6.68, 1.45], [6.12, 9.66, 5.6], [5.78, 2.92, 8.72], [8.48, 0.65, 6.31], [1.04, 1.04, 2.26], [9.48, 7.61, 9.94], [10.09, 4.44, 9.73]], "Sc": [[9.29, 4.18, 7.79], [10.48, 9.35, 9.33], [5.29, 3.08, 1.58], [0.52, 7.55, 6.72], [0.1, 10.07, 1.69], [2.56, 2.04, 1.42], [3.32, 6.85, 8.47], [8.22, 7.02, 8.4], [1.97, 4.32, 7.04], [9.54, 7.14, 3.75], [2.84, 9.82, 9.86], [4.03, 2.43, 5.55], [5.93, 9.66, 9.05], [7.03, 1.84, 7.37], [9.86, 3.67, 4.3], [0.39, 6.25, 9.54]]}}, "density": {"method": "The volume that VASP's r²SCAN+rVV10 gave after the learned potential's quench.", "known_error": "It was 4% from the measured density (root mean square) in 45 oxide glasses and dense films.", "g_per_cm3": 6.9}, "thermal_conductivity": {"method": "Calculated by the harmonic theory of Allen and Feldman, in r²SCAN+rVV10 without spin, by our plane-wave PAW DFT code. That relaxed the cell's atoms again at its volume, to 0.003 eV/Å, and found its force constants by perturbation theory, at 500 eV and Γ. They were interpolated to 4×4×4 wavevectors, with the long-ranged forces of the Born charges. A mode's diffusivity sums its couplings to the others by the heat flux, and we gave that sum's delta function a Gaussian's standard deviation of 1.2 meV, which is four spacings of the lower half of the modes. The modes have Bose–Einstein statistics, and the structure is frozen at every temperature. Anharmonicity, the long free paths of sound waves, any electrons' heat and a film's interfaces are left out.", "known_error": "It usually reads low, and it failed its check on films. For about 55 bulk oxide glasses at room temperature, it gave a median 0.8 of the measured value, and 0.65 to 1.1 for eight in ten. About a quarter of those were measured as diffusivities, which we multiplied by our own heat capacities. For 19 oxide and nitride films the median was 0.8 too, but that range was 0.5 to 1.6, and it predicted the changes between one laboratory's films no better than assuming none. In–Zn and In–Ga–Zn oxides read 0.45 to 0.75, and no oxide of Hf or Zr could be checked. Other temperatures are nearly unchecked, and the cold values can be much lower still, as Si₃N₄'s was at 100 K.", "at_300_k_w_per_m_k": 0.821, "along_x_y_and_z_at_300_k_w_per_m_k": [0.831, 0.818, 0.813], "by_temperature_w_per_m_k": {"100 K": 0.38, "150 K": 0.546, "200 K": 0.67, "250 K": 0.758, "300 K": 0.821, "400 K": 0.897, "500 K": 0.939, "600 K": 0.964}}, "dielectric_response": {"method": "Perturbation theory in r²SCAN+rVV10 by our DFT code, on a shifted 2×2×2 mesh, with the ions' part from the harmonic modes at Γ. One soft mode can dominate that part in a cell.", "known_error": "These weren't themselves checked against measurements. In 356 oxide cells both constants were a median 2% above those of a method in VASP, whose static constant erred by about 25% against measured oxides. That one was 1.6 to 1.8 times too high for five of nine films with much La or Zr, and only 0.4 to 0.6 of the four highest measured constants, those of Nb₂O₅, SrTa₂O₆, LaLuO₃ and a bismuth borate.", "electronic_dielectric_constant": 4.19, "static_dielectric_constant": 19.0, "mean_born_charges_e": {"Hf": 4.87, "O": -2.46, "Sc": 3.73}}, "notes_on_the_results": {"remarks": ["2 of the 6 melts showed Bragg peaks at first, and ended amorphous only when cooled again, faster."]}, "run_times": ["r²SCAN+rVV10 relaxation, perturbation theory with a field and Allen–Feldman sums in our DFT code (97 atoms): 660 s on 16 vCPUs (AMD EPYC)."]}